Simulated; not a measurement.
{"formula": "Ag2Se2O7", "space_group": "C2/m", "property": "Bader charges", "method": {"name": "r²SCAN, with Bader's analysis of the density", "program": "our DFT code", "known_error": "In our tests on over 100 crystals, our DFT code's and VASP's mean charges of an element differed by 0.01 e in the median, and by about 0.3 e at most, in perchlorates, where our DFT code's match a calculation with all the electrons."}, "notes": ["Sites are numbered by element in the order of the structure's list, and are given only where an element's atoms differ by 0.05 e or more.", "A Bader charge is not an oxidation state: in a salt it's usually smaller, and in an alloy it also counts how the atoms share the space.", "Our own script averages the atoms' charges, and gives any maximum of the density on a bond between two like atoms of a non-metal or metalloid to those atoms.", "The remaining notes are on the crystal's structure and ground state.", "r²SCAN puts Cu's and Ag's filled d levels too high, so such a compound's gap is typically 0.8 to 1.5 eV too narrow, and can close."], "values": {"mean_charges_e": {"Ag": 0.82, "Se": 2.9, "O": -1.06}, "charges_of_unlike_sites_e": {"O1": -1.14, "O2": -1.05, "O3": -1.05}, "mean_basin_volumes_Å3": {"Ag": 19.6, "Se": 8.7, "O": 15.7}}, "structure": {"cell": {"a": 7.295, "b": 9.28, "c": 4.999, "beta": 99.85}, "sites": [["Ag", "4g", 0, 0.2997, 0], ["Se", "4i", 0.2263, 0, 0.4151], ["O", "2c", 0, 0, 0.5], ["O", "4i", 0.3648, 0, 0.7075], ["O", "8j", 0.2344, 0.1472, 0.2394]], "relaxed_in": "r²SCAN", "starting_structure": "a calculated one from the Alexandria database"}, "ground_state": {"method": "r²SCAN", "program": "our DFT code", "energy_above_hull_meV_per_atom": 57, "magnetic_order": "none"}, "notes_on_the_results": {"notes": ["The remaining notes are on the crystal's structure and ground state.", "Another structure of this formula, one built by analogy with a form of Ag₂S₂O₇, in space group P-1, lies 37 meV per atom below the crystal."]}, "run_times": {"this_property": ["Our DFT code, r²SCAN single point with Bader charges (11 atoms, 250 k-points): 23 s on 4 vCPUs (AMD EPYC)."]}}